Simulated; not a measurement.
{"formula": "MnGa6", "space_group": "P2_1/m", "property": "orbital make-up of the electronic states", "method": {"name": "r²SCAN, with Löwdin's projections of the states", "program": "our DFT code", "known_error": "In our tests on 61 crystals, our DFT code and VASP agreed within 0.05 eV on a centre and 1 point on a share nine times in ten, but another choice of orbitals often changes a share by 10 to 60% of itself, and typically moves a centre by 0.1 eV, or by 0.3 for an early metal's d and 0.7 for a metal's p."}, "notes": ["Our DFT code projects the states on free atoms' orbitals, made orthogonal by Löwdin's method, and our own script averages over energy, so counts and shares are approximate.", "A shell's centre is the mean energy of the middle 80% of its filled states, over all its element's atoms, and its marks are the means around their 10% and 90% points. Its count includes its share of the bonds, so a formally empty shell has one too.", "Energies are from the Fermi level, and states are counted down to −12 eV, or −17 for Ga 4s and Ga 4p. A shell may have gaps between its marks, so its centre is a mean and needn't be a level. Weight in a distant band can pull a mark far out, and the centre too.", "Densities of states are of both spins, and are converged to about 5%, except beside narrow peaks and in dips. Those at the Fermi level are averaged over about 0.1 eV, so beside a steep edge they take in its tail.", "The rest of the states lies in shells that aren't named, such as most elements' outer s, or in no orbital, as between the atoms. Most metals' empty p shells aren't projected on, so their neighbours' counts and shares take in part of that weight.", "The remaining notes are on the crystal's structure and ground state.", "r²SCAN can give a metal moments that are too large, or that the real one lacks, and can choose the wrong order."], "caution": "The crystal's structure or ground state is in some doubt; see the notes after the results.", "structure": {"cell": {"a": 4.942, "b": 8.391, "c": 6.123, "beta": 105.05}, "sites": [["Mn", "2e", 0.0374, 0.25, 0.1061], ["Ga", "2e", 0.5295, 0.25, 0.0957], ["Ga", "2e", 0.7409, 0.25, 0.6976], ["Ga", "4f", 0.1592, 0.0267, 0.8482], ["Ga", "4f", 0.2823, 0.0911, 0.4661]], "relaxed_in": "r²SCAN", "starting_structure": "a calculated one from the Alexandria database"}, "values": {"filled_shells": {"Mn 3d": {"electrons_per_atom": 5.8, "centre_eV": -2.58, "lower_mark_eV": -4.3, "upper_mark_eV": -0.7}, "Ga 4s": {"electrons_per_atom": 1.1, "centre_eV": -6.05, "lower_mark_eV": -9.9, "upper_mark_eV": -1.8}, "Ga 4p": {"electrons_per_atom": 2.0, "centre_eV": -3.75, "lower_mark_eV": -8.7, "upper_mark_eV": -0.6}}, "states_at_the_fermi_level_per_eV_per_atom": 0.38, "mean_states_per_eV_per_atom_in_ranges_from_the_fermi_level": {"−1.5 to 0 eV": 0.45, "−0.3 to 0 eV": 0.4, "0 to 0.3 eV": 0.42, "0 to 1.5 eV": 0.42}, "shares_at_the_fermi_level_percent": {"Ga 4p": 56, "Mn 3d": 29, "Ga 4s": 12, "the rest": 3}, "states_at_the_fermi_level_per_eV_per_atom_of_its_element": {"Mn 3d": 0.78, "Ga 4s": 0.052, "Ga 4p": 0.25}}, "ground_state": {"method": "r²SCAN", "program": "our DFT code", "energy_above_hull_meV_per_atom": 104, "magnetic_order": "antiferromagnetic"}, "notes_on_the_results": {"notes": ["Within 1.5 eV of the Fermi level the density of states, per eV and atom and averaged over about 0.1 eV, is highest (0.51) at +1.35 eV. Within 1.5 eV of the Fermi level it is lowest (0.35) at +0.40 eV.", "The remaining notes are on the crystal's structure and ground state.", "The crystal's relaxation began in space group Cmcm with 14 atoms in the primitive cell, and didn't keep that symmetry.", "Against the structure on which the magnetic orders were first compared, the lowest one's relaxation strains the crystal by up to 11.8% and shifts atoms by up to 1.19 Å."]}, "run_times": {"this_property": ["Our DFT code, r²SCAN single point with density of states (28 atoms, 120 k-points, 616-point k-mesh for the density of states, spin-polarised): 6.8 min on 16 vCPUs (AMD EPYC)."]}}